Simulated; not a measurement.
{"formula": "Ag5F", "space_group": "Cmmm", "property": "electric field gradients and quadrupole couplings", "method": {"name": "r²SCAN", "program": "dft", "known_error": "In our tests on 74 crystals, 83 quadrupole couplings of various elements lay typically 10% from the measured ones, and within 25% four times in five, though small ones can be far off."}, "notes": ["The gradients are for atoms at rest. Vzz is the tensor's principal value of largest size. A site's number counts its element's sites in the structure's order."], "caution": "Some of these results are doubtful; see the notes after them.", "values": {"sites": {"Ag1": {"Vzz_1e21_V_per_m2": -2.4, "asymmetry": 0.75, "Vzz_axis": "along b"}, "Ag2": {"Vzz_1e21_V_per_m2": -3.42, "asymmetry": 0.66, "Vzz_axis": "along b"}, "Ag3": {"Vzz_1e21_V_per_m2": 1.95, "asymmetry": 0.69, "Vzz_axis": "along a"}, "F": {"Vzz_1e21_V_per_m2": 5.21, "asymmetry": 0.81}}}, "structure": {"cell": {"a": 4.865, "b": 13.767, "c": 2.909}, "sites": [["Ag", "2a", 0, 0, 0], ["Ag", "4i", 0, 0.3613, 0], ["Ag", "4j", 0, 0.1844, 0.5], ["F", "2c", 0.5, 0, 0.5]], "relaxed_in": "r²SCAN", "starting_structure": "a calculated one from the Alexandria database"}, "ground_state": {"method": "r²SCAN", "program": "dft", "energy_above_hull_meV_per_atom": 87, "magnetic_order": "none"}, "notes_on_the_results": {"notes": ["At Ag1, a coarser mesh of k-points changes the gradient by 5%.", "By Löwdin's projections, Ag1's d orbitals hold 9.91 electrons, and dxy + dx²−y² − (dxz + dyz)/2 − dz² is +0.02, with z along the axis of Vzz; Ag2's d orbitals hold 9.88 electrons, and dxy + dx²−y² − (dxz + dyz)/2 − dz² is 0.00, with z along the axis of Vzz; Ag3's d orbitals hold 9.88 electrons, and dxy + dx²−y² − (dxz + dyz)/2 − dz² is −0.01, with z along the axis of Vzz. These counts move charge from anions to cations, so they compare only between sites with like neighbours, and to about 0.03 electron. A positive imbalance makes Vzz more positive, but uneven p orbitals, which aren't counted, often outweigh it.", "At F, a coarser mesh of k-points may change the gradient by up to a quarter, or by 0.04 × 10²¹ V/m² where it is small.", "Where the asymmetry is near 1, Vzz's sign and axis say little."]}, "run_times": {"this_property": ["r²SCAN single point with electric field gradients (6 atoms, 3,840 k-points): 19 s on 16 vCPUs (Intel Xeon).", "r²SCAN single point with electric field gradients (6 atoms, 1,950 k-points): 42 s on 4 vCPUs (Intel Xeon).", "r²SCAN single point (6 atoms, 880 k-points): 32 s on 4 vCPUs (Intel Xeon).", "Together these used 10 vCPU-minutes."]}}